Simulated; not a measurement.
{"formula": "Mg2V2O7", "space_group": "P2_1/c", "property": "point defect", "of": {"defect": "N on O's site", "site": ["O", "4e", 0.1718, 0.1309, 0.9598]}, "method": {"name": "r²SCAN supercell at one k-point, searched from several starting structures in PBEsol, corrected for its size, and set against HSE06's band edges", "program": "VASP 6.6.1, with our DFT code for the band edges and the permittivity, and pydefect 0.10.1 for the correction", "known_error": "Twenty-four acceptors' levels were 0.26 eV from measured ones on average, and mostly too deep, and localised holes were up to 0.8 eV too deep; formation energies were 0.5 eV off for Schottky and Frenkel pairs, nearly all in halides, and a like calculation of neutral oxygen vacancies was 0.8 eV off."}, "notes": ["N₂ and O₂ are taken as no richer than at 1000 K and 1 bar, and all else is at 0 K.", "The remaining notes are on the crystal's structure and ground state.", "In our tests on thirteen oxides of pentavalent V, the gap in r²SCAN was from 13% narrower than the measured one to 30% wider, and more often wider."], "caution": "Some of these results are doubtful; see the notes after them.", "values": {"host_band_gap_eV": 4.78, "stable_charges": [3, 2, 0, -1], "further_charges_may_be_stable": true, "transition_levels": [{"charges": "+3/+2", "above_valence_band_eV": 0.29, "below_conduction_band_eV": 4.5}, {"charges": "+2/0", "above_valence_band_eV": null, "below_conduction_band_eV": null}, {"charges": "0/-1", "above_valence_band_eV": 2.54, "below_conduction_band_eV": 2.25, "kind": "hole localised at the defect"}], "formation_energy_with_fermi_level_at_valence_band_top_eV": {"+3": 0.21, "+2": 0.5, "+1": 2.14, "0": 3.75, "-1": 6.29}, "formation_energy_with_fermi_level_in_mid_gap_eV": 3.75, "growth_for_these_energies": {"favours_the_defect": "most", "chemical_potentials_from_elements_at_0_K_eV": {"N": -1.03, "O": -2.17}, "in_equilibrium_with": ["N₂ gas at 1000 K and 1 bar", "solid Mg₃V₂O₈ from the Materials Project", "solid V₆O₁₁ from the Materials Project"]}, "unpaired_electrons": {"+3": 0, "+2": 1, "0": 1, "-1": 0}, "capture_of_a_carrier": {"charge_before": 0, "captures": "electron", "zero_phonon_line_eV": 2.25, "relaxation_energy_eV": 0.81, "mean_phonon_energy_meV": 84, "huang_rhys_factor": 9.6, "classical_barrier_to_nonradiative_capture_eV": 0.64, "emission_peak_if_radiative_eV": 1.44, "emission_width_at_300_K_eV": 0.64}}, "structure": {"cell": {"a": 6.602, "b": 8.388, "c": 9.457, "beta": 100.71}, "sites": [["Mg", "4e", 0.1469, 0.1215, 0.4637], ["Mg", "4e", 0.3077, 0.1105, 0.1811], ["V", "4e", 0.1931, 0.02, 0.8143], ["V", "4e", 0.3595, 0.7419, 0.0308], ["O", "4e", 0.0288, 0.0781, 0.2472], ["O", "4e", 0.149, 0.6216, 0.9956], ["O", "4e", 0.1718, 0.1309, 0.9598], ["O", "4e", 0.2519, 0.1406, 0.6845], ["O", "4e", 0.3226, 0.6278, 0.652], ["O", "4e", 0.3917, 0.6297, 0.3767], ["O", "4e", 0.4295, 0.1307, 0.399]], "relaxed_in": "r²SCAN", "starting_structure": "a measured one from the Crystallography Open Database"}, "ground_state": {"method": "r²SCAN", "program": "our DFT code", "energy_above_hull_meV_per_atom": 0, "magnetic_order": "none"}, "notes_on_the_results": {"notes": ["Charges from +3 to −1 were calculated, in a supercell of 88 atoms whose images lie 10.5 Å apart. There, at one mean-value k-point, away from Γ, VASP relaxed 18 defect structures with PBEsol, and then, with r²SCAN, the best at each charge that the defect held. A relaxation stops, often at its first step in the second functional, once it is predicted to gain under 4 meV more in the first or 8 meV in the second, and that gain is counted. One that runs out of steps may have up to 50 meV left. The size correction (after Kumagai and Oba) uses a static permittivity of 7.2 to 9.2 by axis. Of three sites it is on the one that is lowest at a charge of −1, by 0.02 and 0.30 eV in PBEsol. Its other charges were started only there, and on another site its levels may differ. Of the seven sites that O has, only three were calculated.", "Aligned by the mean electrostatic potential, HSE06's valence-band top lies 0.71 eV below r²SCAN's, and its conduction-band bottom 0.55 eV above r²SCAN's, whose gap is 3.52 eV with the supercell's settings. Unless it is said below, a deep level stays put while those edges move, so its depth changes by that edge's shift.", "The level (+2/0) isn't settled, since if the localised hole comes out too deep, it comes out too near the valence band. The crossing (+2/−1) doesn't depend on that, and lies 1.93 eV above the valence-band top. At the level (0/−1) the hole is localised on a single N (one with 2 Mg and 1 V neighbours). Its energy is taken from the orbital that it empties, in the distorted cell with that orbital filled, since r²SCAN would spread it out, and moves with the valence-band top from r²SCAN to HSE06.", "At a charge of −1, it has 1 V at 1.66 Å, where O had 1 V at 1.69 Å. At a charge of +2, with one unpaired electron and 83% of the atoms' spin on one N and one O, it has 1 O at 1.33 Å and 1 V at 1.86 Å, where O had 1 V at 1.69 Å, and lies 1.2 Å off the site, and one V atom has moved 0.9 Å away from the defect's site. At a charge of +3, it has 2 O at 1.37 to 1.47 Å, where O had 1 V at 1.69 Å (of which 1 V is now 2.01 Å away), and lies 1.4 Å off the site, and one V atom has moved 0.8 Å away from the defect's site. At a charge of 0 the defect has the localised hole. 53% of its orbital is on one N, with 18% on one V and 11% on one O nearby. The N's bond to V, of 1.66 Å, lengthens by 0.07 Å, and its 2 bonds to Mg, of 2.10 Å, lengthen by between 0.04 and 0.09 Å. Farther out, one O at 2.81 Å moves most, by 0.12 Å inwards.", "At a charge of +1 it or the atoms near it can rearrange, but the best such structure that was found misses being stable by 0.01 eV where it comes nearest: it has 1 O at 1.48 Å and 1 V at 1.85 Å, where O had 1 V at 1.69 Å, and lies 0.8 Å off the site.", "At a charge of 0 the defect can capture an electron from the conduction-band bottom, which frees 2.25 eV. The atoms then move, by 1.3 amu^½ Å in mass-weighted distance, and give 0.81 eV to phonons, so the emission peaks at 1.44 eV. Of that relaxation, 0.30 eV is the correction for the cell's size, mostly for the ions' polarisation beyond it. The motion and its forces are only those within the cell. By the forces that set off that motion, the phonons' mean energy is 84 meV, and so the Huang–Rhys factor is 9.6. That makes the band 0.61 eV wide at half its height in the cold, and 0.64 eV at 300 K. The two states' parabolas cross 0.64 eV up, which is the classical barrier to capture without light. Any error in HSE06's gap passes into these energies. Stiff modes rule the phonons' mean energy, so the Huang–Rhys factor is a lower bound. The electron is taken from its band's edge, though by this method it first traps itself in this crystal, by 0.86 eV, which would lower the zero-phonon line by as much. In our tests in GaN, this method's emission peaks were 0.15 to 0.9 eV too low.", "That near the valence-band top, and at so high a charge, (+3/+2) may not lie in the gap at all, given the error of the correction for the cell's size.", "By this method a hole also traps itself in the perfect crystal, by 0.53 eV, so no more than the rest of its depth binds it to the defect.", "These numbers aren't settled, and are only for information. Counted from the valence-band top, the runs put the level (+2/0) at 1.62 eV.", "The size correction reaches 1.9 eV, so the energy at a charge of +3 is less sure. The level (+3/+2) lies inside r²SCAN's own valence band, and would leave the gap if it moved with that edge to HSE06's. By this method, the last hole at a charge of +3 is bound hardly more deeply, if at all, than one that traps itself in the perfect crystal, which gains 0.53 eV with its self-interaction avoided. So it may belong or pass to the host, and that charge may not be stable. Only the nearest neighbours are listed, so longer bonds may be left out. In such a compound of V, HSE06's gap may be too wide as well as too narrow, and the levels' depths err with it. The edges' error also passes into the formation energies of charged states, and of those with a shallow or localised carrier."]}, "run_times": {"this_property": ["Our DFT code, r²SCAN single point (44 atoms, 24 k-points): 8 s on 16 vCPUs (AMD EPYC).", "Our DFT code, HSE06 single point with band energies (44 atoms, 12 k-points, bands at 3 k-points): 3.8 min on 16 vCPUs (AMD EPYC).", "Our DFT code, r²SCAN single point with band energies (44 atoms, 36 k-points, bands at 4 k-points): 12 s on 16 vCPUs (AMD EPYC).", "Our DFT code, r²SCAN DFPT Γ-point phonons, permittivity and Born charges with their ground state (44 atoms, 24 k-points, further k-points of its own for the field's response): 3.5 min on 16 vCPUs (AMD EPYC).", "pydefect, finite-size charge corrections, 24 runs: 2 to 3 s each on 4 vCPUs, summing to 56 s.", "Its runs, timed or not, include those on the perfect crystal, and any on an element, but not those behind its hull of competing phases."]}}